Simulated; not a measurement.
{"formula": "CsTlPbBi2", "space_group": "I-4m2", "property": "relaxed structure and formation energy", "method": {"name": "r²SCAN+rVV10", "program": "our DFT code"}, "notes": ["A learned potential took the relaxation's first steps, and DFT finished it. No distortion of lower symmetry was looked for, except any that an order of spins or orbitals brings, so the crystal may be unstable against one.", "The values with spin–orbit coupling rest on a further run, with no atom moved. All the others leave it out. In our tests on six compounds, our DFT code and VASP differed by 0.01 eV per atom on average in the coupling's effect on the formation energy.", "The hull is built from a list of measured and predicted phases of these elements, in the same method. Most of those were relaxed by a learned potential and then loosely by DFT, which in a few left the potential's cell as it was.", "Without spin–orbit coupling, which lowers free atoms of Tl, Pb, Bi and Po, the cohesive energy is too high.", "The states at the Fermi level are averaged over about 0.1 eV.", "The formation energy is relative to bcc Cs, hcp Tl, fcc Pb and rhombohedral Bi.", "Our list of phases has no other structure of this formula, so none was compared."], "structure": {"cell": {"a": 5.402, "c": 13.393}, "sites": [["Cs", "2a", 0, 0, 0], ["Tl", "2c", 0, 0.5, 0.25], ["Pb", "2d", 0, 0.5, 0.75], ["Bi", "4e", 0, 0, 0.3839]], "relaxed_in": "r²SCAN+rVV10", "before_relaxation": {"source": "a calculated one from the Alexandria database", "space_group": "I-4m2", "cell": {"a": 5.497, "c": 13.569}, "sites": [["Cs", "2a", 0, 0, 0], ["Tl", "2c", 0, 0.5, 0.25], ["Pb", "2d", 0, 0.5, 0.75], ["Bi", "4e", 0, 0, 0.3837]]}}, "values": {"formation_energy_eV_per_atom": -0.271, "energy_above_hull_meV_per_atom": 0, "cohesive_energy_eV_per_atom": 2.54, "band_gap_eV": 0.0, "states_at_fermi_level_per_eV_per_atom": 0.29, "unenhanced_sommerfeld_coefficient_mJ_per_K2_per_mol_of_atoms": 0.68, "density_g_per_cm3": 8.18, "volume_Å3_per_atom": 39.09, "magnetic_order": "none", "formation_energy_with_spin_orbit_eV_per_atom": -0.288, "band_gap_with_spin_orbit_eV": 0.0, "states_at_fermi_level_with_spin_orbit_per_eV_per_atom": 0.32, "dimensions_of_bonding": 3, "is_polar": false, "nearest_neighbours_Å": {"Bi–Bi": 3.11, "Pb–Bi": 3.24, "Tl–Bi": 3.24, "Cs–Bi": 4.12}, "neighbours": {"Cs": "8 Bi at 4.12 Å, 4 Tl at 4.30 Å and 4 Pb at 4.30 Å", "Tl": "4 Bi at 3.24 Å, 4 Pb at 3.82 Å and 4 Cs at 4.30 Å", "Pb": "4 Bi at 3.24 Å, 4 Tl at 3.82 Å and 4 Cs at 4.30 Å", "Bi": "1 Bi at 3.11 Å, 2 Tl at 3.24 Å, 2 Pb at 3.24 Å and 4 Cs at 4.12 Å"}, "lowest_mixture_of_other_formulas": [{"formula": "Cs2TlBi3", "space_group": "P6_3/mmc", "share_of_atoms": 0.4, "formation_energy_eV_per_atom": -0.41, "structure_is_from": "our own calculations"}, {"formula": "TlPbBi", "space_group": "P6_3mc", "share_of_atoms": 0.4, "formation_energy_eV_per_atom": -0.046, "structure_is_from": "Alexandria"}, {"formula": "CsPbBi", "space_group": "C222_1", "share_of_atoms": 0.2, "formation_energy_eV_per_atom": -0.426, "structure_is_from": "our own calculations"}], "energy_above_that_mixture_meV_per_atom": -3}, "notes_on_the_results": {"notes": ["No moments survive from a start with parallel spins.", "It has no gap, as the valence and conduction bands overlap, by at least 0.54 eV.", "With spin–orbit coupling it has no gap, as the valence and conduction bands overlap by at least 0.45 eV. Without it there is none, as they overlap by at least 0.54 eV. The two overlaps come from different k-points, so a change in them needn't all be the coupling's."], "on_the_method": {"known_error": "On compounds with a large volume per atom in our tests, it missed measured formation enthalpies by 0.06 eV per atom and volumes by 1.7% on average. Its competing phases and elements may have used any of our builds. Put on one zero, their energies agreed within 0.13 meV per atom in nine of ten, but about one magnetic run in fifty ended in another state."}}, "run_times": {"relaxation_and_ground_state": ["The learned potential PET-MAD, first guess at the structure, which DFT may not use (5 atoms): 10 s on 4 vCPUs (AMD EPYC).", "Our DFT code, r²SCAN+rVV10 single point, 3 runs (5 atoms): from 10 s (200 k-points, light settings) to 17 s (200 k-points, spin-polarised, light settings) on 4 vCPUs (Intel Xeon), summing to 42 s.", "Our DFT code, r²SCAN+rVV10 relaxation (5 atoms, 200 k-points, 6 steps): 20 s on 4 vCPUs (Intel Xeon).", "Our DFT code, r²SCAN+rVV10 relaxation (5 atoms, 512 k-points, 4 steps): 14 s on 16 vCPUs (Intel Xeon).", "Our DFT code, r²SCAN+rVV10 single point with band energies, 2 runs (5 atoms, 200 k-points): 18 s (bands at 14 k-points) and 36 s (bands at 128 k-points) on 4 vCPUs (Intel Xeon).", "Our DFT code, r²SCAN+rVV10 single point with band energies (5 atoms, 200 k-points, bands at 349 k-points): 17 s on 16 vCPUs (Intel Xeon).", "Our DFT code, r²SCAN+rVV10 single point with density of states (5 atoms, 147 k-points, 1,176-point k-mesh for the density of states): 35 s on 4 vCPUs (Intel Xeon).", "Our DFT code, r²SCAN+rVV10+SOC single point with density of states (5 atoms, 147 k-points, 1,176-point k-mesh for the density of states): 20 s on 16 vCPUs (Intel Xeon).", "Our DFT code, r²SCAN+rVV10+SOC single point with band energies (5 atoms, 147 k-points, bands at 8 k-points): 11 s on 16 vCPUs (Intel Xeon).", "Together these used 27 vCPU-minutes."]}}